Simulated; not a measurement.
{"formula": "Ni2GeSi", "space_group": "Pmc2_1", "property": "band gap", "method": {"name": "HSE06, without phonons or spin–orbit coupling", "program": "dft", "known_error": "In our tests HSE06 closed several narrow gaps, of up to 0.3 eV, and an optical one of 0.75 eV. A zero can also be false where the real crystal has a lower symmetry."}, "values": {"band_gap_eV": 0.0}, "structure": {"cell": {"a": 3.388, "b": 5.701, "c": 5.218}, "sites": [["Ni", "2a", 0, 0.057, 0], ["Ni", "2b", 0.5, 0.4369, 0.0117], ["Ge", "2a", 0, 0.3334, 0.3251], ["Si", "2b", 0.5, 0.1645, 0.6952]], "relaxed_in": "r²SCAN", "starting_structure": "a calculated one from the Open Quantum Materials Database"}, "ground_state": {"method": "r²SCAN", "program": "dft", "energy_above_hull_meV_per_atom": 47, "band_gap_eV": 0.0, "magnetic_order": "none"}, "notes_on_the_results": {"notes": ["The remaining notes are on the crystal's structure and ground state.", "Another structure of this formula, one from OQMD in space group Pmn2_1, lies 11 meV per atom below the crystal."]}, "run_times": {"this_property": ["HSE06 single point with band energies (8 atoms, 160 k-points, bands at 7 k-points): 97 s on 16 vCPUs (AMD EPYC)."]}}